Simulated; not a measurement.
{"formula": "HfAu8Zn2", "space_group": "C2/m", "property": "orbital make-up of the electronic states", "method": {"name": "r²SCAN, with Löwdin's projections of the states", "program": "our DFT code", "known_error": "In our tests on 61 crystals, our DFT code and VASP agreed within 0.05 eV on a centre and 1 point on a share nine times in ten, but another choice of orbitals often changes a share by 10 to 60% of itself, and typically moves a centre by 0.1 eV, or by 0.3 for an early metal's d and 0.7 for a metal's p."}, "notes": ["Our DFT code projects the states on free atoms' orbitals, made orthogonal by Löwdin's method, and our own script averages over energy, so counts and shares are approximate.", "A shell's centre is the mean energy of the middle 80% of its filled states, over all its element's atoms, and its marks are the means around their 10% and 90% points. Its count includes its share of the bonds, so a formally empty shell has one too.", "In our tests against measurement (in arXiv:1505.05245 and arXiv:2007.11150), r²SCAN put the d states of Zn and Cd 1.6 to 3.2 eV too high.", "Energies are from the Fermi level, and states are counted down to −12 eV, or −17 for Hf 5d and Zn 3d. A shell may have gaps between its marks, so its centre is a mean and needn't be a level. Weight in a distant band can pull a mark far out, and the centre too.", "Densities of states are of both spins, and are converged to about 5%, except beside narrow peaks and in dips. Those at the Fermi level are averaged over about 0.1 eV, so beside a steep edge they take in its tail.", "These states are calculated without spin–orbit coupling, which would split Au 5d and Hf 5d."], "caution": "Some of these results are doubtful; see the notes after them.", "structure": {"cell": {"a": 14.609, "b": 4.034, "c": 6.679, "beta": 107.22}, "sites": [["Hf", "2a", 0, 0, 0], ["Au", "4i", 0.1072, 0, 0.4581], ["Au", "4i", 0.1788, 0, 0.9088], ["Au", "4i", 0.3574, 0, 0.8043], ["Au", "4i", 0.4587, 0, 0.2728], ["Zn", "4i", 0.2774, 0, 0.3443]], "relaxed_in": "r²SCAN", "starting_structure": "a calculated one from the Alexandria database"}, "values": {"filled_shells": {"Hf 5d": {"electrons_per_atom": 3.2, "centre_eV": -3.64, "lower_mark_eV": -7.0, "upper_mark_eV": -0.5}, "Au 5d": {"electrons_per_atom": 9.7, "centre_eV": -5.07, "lower_mark_eV": -6.9, "upper_mark_eV": -3.2}, "Zn 3d": {"electrons_per_atom": 10.0, "centre_eV": -7.87, "lower_mark_eV": -8.2, "upper_mark_eV": -6.7}}, "states_at_the_fermi_level_per_eV_per_atom": 0.28, "mean_states_per_eV_per_atom_in_ranges_from_the_fermi_level": {"−1.5 to 0 eV": 0.28, "−0.3 to 0 eV": 0.28, "0 to 0.3 eV": 0.26, "0 to 1.5 eV": 0.39}, "shares_at_the_fermi_level_percent": {"Hf 5d": 24, "Au 5d": 18, "the rest": 58}, "states_at_the_fermi_level_per_eV_per_atom_of_its_element": {"Hf 5d": 0.73, "Au 5d": 0.068, "Zn 3d": 0.005}}, "ground_state": {"method": "r²SCAN", "program": "our DFT code", "energy_above_hull_meV_per_atom": 29, "magnetic_order": "none"}, "notes_on_the_results": {"notes": ["Within 1.5 eV of the Fermi level the density of states, per eV and atom and averaged over about 0.1 eV, is highest (0.52) at +0.95 eV. Within 1.5 eV of the Fermi level it is lowest (0.21) at −0.40 eV.", "The rest of the states lies in shells that aren't named, such as most elements' outer s, or in no orbital, as between the atoms. At the Fermi level it is so large that the named shells are a poor description. Most metals' empty p shells aren't projected on, so their neighbours' counts and shares take in part of that weight."]}, "run_times": {"this_property": ["Our DFT code, r²SCAN single point with density of states (11 atoms, 486 k-points, 3,179-point k-mesh for the density of states): 83 s on 16 vCPUs (AMD EPYC)."]}}